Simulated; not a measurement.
{"formula": "CaGa2O4", "space_group": "Ama2", "property": "Bader charges", "method": {"name": "r²SCAN, with Bader's analysis of the density", "program": "our DFT code", "known_error": "In our tests on over 100 crystals, our DFT code's and VASP's mean charges of an element differed by 0.01 e in the median, and by about 0.3 e at most, in perchlorates, where our DFT code's match a calculation with all the electrons."}, "notes": ["A Bader charge is not an oxidation state: in a salt it's usually smaller, and in an alloy it also counts how the atoms share the space.", "Our own script averages the atoms' charges, and gives any maximum of the density on a bond between two like atoms of a non-metal or metalloid to those atoms.", "The remaining notes are on the crystal's structure and ground state.", "The gap in r²SCAN is typically 20 to 30% too narrow, by our tests."], "structure": {"cell": {"a": 8.401, "b": 8.631, "c": 5.279}, "sites": [["Ca", "4b", 0.25, 0.0184, 0], ["Ga", "8c", 0.0525, 0.1807, 0.4501], ["O", "4a", 0, 0, 0.2836], ["O", "4b", 0.25, 0.2362, 0.323], ["O", "8c", 0.0662, 0.1675, 0.7941]], "relaxed_in": "r²SCAN", "starting_structure": "a calculated one from the Open Quantum Materials Database"}, "values": {"mean_charges_e": {"Ca": 1.65, "Ga": 1.9, "O": -1.36}, "mean_basin_volumes_Å3": {"Ca": 13.2, "Ga": 9.0, "O": 16.1}}, "ground_state": {"method": "r²SCAN", "program": "our DFT code", "energy_above_hull_meV_per_atom": 53, "magnetic_order": "none"}, "notes_on_the_results": {"notes": ["The remaining notes are on the crystal's structure and ground state.", "The crystal lies 53 meV per atom above another structure of this formula, a measured one (COD 2002270) in space group Pna2_1."]}, "run_times": {"this_property": ["Our DFT code, r²SCAN single point with Bader charges (14 atoms, 180 k-points): 21 s on 4 vCPUs (AMD EPYC)."]}}